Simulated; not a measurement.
{"formula": "Cu3AsS4", "space_group": "Pmn2_1", "property": "Bader charges", "method": {"name": "r²SCAN, with Bader's analysis of the density", "program": "our DFT code", "known_error": "In our tests on over 100 crystals, our DFT code's and VASP's mean charges of an element differed by 0.01 e in the median, and by about 0.3 e at most, in perchlorates, where our DFT code's match a calculation with all the electrons."}, "notes": ["A Bader charge is not an oxidation state: in a salt it's usually smaller, and in an alloy it also counts how the atoms share the space.", "Our own script averages the atoms' charges, and gives any maximum of the density on a bond between two like atoms of a non-metal or metalloid to those atoms.", "The remaining notes are on the crystal's structure and ground state.", "r²SCAN puts Cu's and Ag's filled d levels too high, so such a compound's gap is typically 0.6 to 1.1 eV too narrow, and can close."], "values": {"mean_charges_e": {"Cu": 0.57, "As": 1.01, "S": -0.68}, "mean_basin_volumes_Å3": {"Cu": 13.4, "As": 15.5, "S": 22.2}}, "structure": {"cell": {"a": 7.375, "b": 6.408, "c": 6.125}, "sites": [["Cu", "2a", 0, 0.1597, 0], ["Cu", "4b", 0.2493, 0.3284, 0.5047], ["As", "2a", 0, 0.8298, 0.4982], ["S", "2a", 0, 0.1573, 0.372], ["S", "2a", 0, 0.8269, 0.8647], ["S", "4b", 0.2489, 0.6625, 0.3748]], "relaxed_in": "r²SCAN", "starting_structure": "a measured one from the Crystallography Open Database"}, "ground_state": {"method": "r²SCAN", "program": "our DFT code", "energy_above_hull_meV_per_atom": 24, "magnetic_order": "none"}, "run_times": {"this_property": ["Our DFT code, r²SCAN single point with Bader charges (16 atoms, 150 k-points): 40 s on 4 vCPUs (AMD EPYC)."]}}